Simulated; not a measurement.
{"fragment": "CH2NH2", "formula": "CH4N", "face": "Pt(111)", "about": "Part of a network of reactions for the thermal atomic layer deposition of Pt on itself. The slab was cut from the crystal at rev-vdW-DF2's lattice (a = 3.954 Å), and is 6.8 Å thick, with its lowest 50% of atoms held. In rev-vdW-DF2's tests of this slab with Cl, CO and an adatom, a finer k-mesh than the energies' moved an energy of adsorption by up to 0.02 eV (1.5%), a wider cell (where the site was the same) by 0.03 eV (1.7%), and more held layers by 0.04 eV (2.7%), where the percentages are of those energies' mean size.", "method": "Plane-wave PAW DFT. rev-vdW-DF2 made the structures and vibrations, from starts that learned potentials proposed, and r²SCAN+rVV10, optB88-vdW and RPBE are single points on those structures. optB88-vdW is close kin to rev-vdW-DF2, so their agreement shows little, and RPBE has no dispersion, so it binds large fragments too weakly. A star marks what is adsorbed. Each fragment is alone in its cell on a clean face, where a film that grows is crowded and rough. Energies are electronic, with no zero-point energy unless they say so. The slab is Pt76, with its lowest 38 atoms held, in a cell of 1.29 nm² by 22.5 Å, with a dipole correction. Its k-mesh is 2×2 shifted for structures and 3×3 shifted for energies, which are extrapolated from a Gaussian smearing of 0.2 eV. Each energy had a search for lower electronic states. rev-vdW-DF2's also tested for a magnet, and the other methods have spin only where it found one. Free molecules and solids were relaxed in rev-vdW-DF2 too, in cells and meshes of their own, and each method has one cutoff for them and the slab. Atoms count as bonded within 1.22 times the sum of their covalent radii plus 0.1 Å, and hollows of different stacking aren't told apart. Wavenumbers are with the slab held still, so by the reduced mass the stretch of a bond to one of its atoms is too low, by up to about half where that atom is much the lighter.", "search": "The learned potential PET-MAD relaxed 40 starts, which were made by docking it at random sites. It then tried 16 changes to the lowest. Another learned potential relaxed 96 more starts. DFT relaxed 2 of the proposed structures.", "known_errors": ["Against 9 binding energies of H, O and small molecules on Ru, Rh and Ir, derived from measurements, the mean absolute error was 0.33 eV (29% of the mean size) in rev-vdW-DF2, 0.49 (43%) in r²SCAN+rVV10, 0.33 (29%) in optB88-vdW and 0.29 (25%) in RPBE. In rev-vdW-DF2, all of them were too strong. RPBE's error is mostly that of NH₃ and two alkanes, which it binds too weakly or not at all. In rev-vdW-DF2, 7 differences between them of over 0.2 eV (0.61 on average) were 25% off, and 100% had the right sign. So rev-vdW-DF2 missed our pass mark (0.2 eV and 25%, with differences under 50% off and 85% right in sign). Trends between faces are barely tested. No measured case had a halogen, a precursor or a large ligand, or was on Mo or a compound.", "A random 75 early fragments were searched again, about three times as hard and from another seed. In rev-vdW-DF2 that found a state over 0.1 eV lower (3% of a mean formation energy) in 6 of them, by at most 0.8 eV. The larger ones among them had had about 50 to 65 starts on PET-MAD, where later ones have 112."], "formation_energy_eV": {"reaction": "CH4(g) + NH3(g) → CH2NH2* + 1.5 H2(g)", "rev-vdW-DF2": 0.0, "r²SCAN+rVV10": -0.1, "optB88-vdW": 0.02, "RPBE": 0.98, "range": "1.08 eV, 393% of their mean size (0.12 eV without RPBE)", "signs": "differ, but only by RPBE's"}, "in_rev-vdW-DF2": {"bonded": "C to 1 Pt; N to 1 Pt", "bonds_to_the_slab_Å": {"C1–Pt(s)": [2.07], "N4–Pt(s)": [2.13]}, "own_bonds_Å": {"C1–H2": 1.1, "C1–H3": 1.1, "C1–N4": 1.48, "N4–H5": 1.02, "N4–H6": 1.02}, "bader_charge_e": 0.21, "bader_charges_e": {"C1": 0.23, "H2": 0.05, "H3": 0.05, "N4": -0.93, "H5": 0.41, "H6": 0.41}, "work_function_eV": {"clean": 5.95, "with_it": 5.0}, "d_band_centre_of_the_bonded_atoms_when_clean_eV": -2.18, "largest_move_of_a_slab_atom_Å": 0.16, "wavenumbers_cm-1": "122 139 208 400 559 625 723 893 1020 1021 1121 1268 1402 1549 2974 3053 3343 3429", "poses_and_their_eV_above_it_on_the_structures_mesh": [["C to 1 Pt; N to 1 Pt", 0.0], ["C to 1 Pt", 0.35]], "structure_Å": "C1 0.00 0.00 2.11; H2 -0.86 -0.47 2.60; H3 0.95 -0.28 2.59; N4 -0.15 1.47 2.11; H5 -1.02 1.79 2.56; H6 0.65 1.96 2.52; Pt(s) 0.05 -0.67 0.16; Pt(s) -0.28 2.09 0.08"}, "run_times": ["a search for a fragment's poses with the learned potential PET-MAD (82 atoms): 133 s on 16 vCPUs (AMD EPYC).", "relaxations with a learned potential, and not DFT (82 atoms): 8 s on one shared H100.", "rev-vdW-DF2 relaxation of a slab, 3 runs (76 to 82 atoms): 85 to 349 s each on 16 vCPUs (AMD EPYC, Intel Xeon).", "rev-vdW-DF2 single point on a slab, with a search for lower electronic states, 3 runs (76 to 82 atoms): 46 to 902 s each on 16 vCPUs (AMD EPYC, Intel Xeon).", "r²SCAN+rVV10 single point on a slab, with a search for lower electronic states, 2 runs (76 to 82 atoms): 208 to 230 s each on 16 vCPUs (AMD EPYC).", "optB88-vdW single point on a slab, with a search for lower electronic states, 2 runs (76 to 82 atoms): 71 to 171 s each on 16 vCPUs (AMD EPYC, Intel Xeon).", "RPBE single point on a slab, with a search for lower electronic states, 2 runs (76 to 82 atoms): 62 to 78 s each on 16 vCPUs (AMD EPYC).", "rev-vdW-DF2 force constants of an adsorbate by finite differences in the DFT code (82 atoms): 3,147 s on 16 vCPUs (Intel Xeon)."]}